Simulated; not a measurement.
{"formula": "Ti8In2C3N3", "space_group": "P-3m1", "property": "relaxed structure and formation energy", "method": {"name": "r²SCAN", "program": "dft", "known_error": "On alloys and other crystals with few anions or none in our tests, it missed measured formation enthalpies by 0.05 eV per atom and volumes by 1.5% on average. Its competing phases and elements may have used any of our builds. Put on one zero, their energies agreed within 0.13 meV per atom in nine of ten, but about one magnetic run in fifty ended in another state."}, "notes": ["A learned potential took the relaxation's first steps, and DFT finished it. No distortion of lower symmetry was looked for, except any that an order of spins or orbitals brings, so the crystal may be unstable against one.", "The hull is built from a list of measured and predicted phases of these elements, in the same method. Most of those were relaxed by a learned potential and then loosely by DFT, which in a few left the potential's cell as it was.", "In our tests the cohesive energies of 22 transition metals missed by 0.4 eV per atom on average, and a compound carries its elements' errors in proportion.", "The states at the Fermi level are averaged over about 0.1 eV.", "A label such as Ti1 counts that element's sites, in the structure's order.", "Our list of phases has no other structure of this formula, so none was compared."], "structure": {"cell": {"a": 3.073, "c": 23.864}, "sites": [["Ti", "2c", 0, 0, 0.1503], ["Ti", "2c", 0, 0, 0.3532], ["Ti", "2d", "1/3", "2/3", 0.05], ["Ti", "2d", "1/3", "2/3", 0.4484], ["In", "2d", "1/3", "2/3", 0.2527], ["C", "1a", 0, 0, 0], ["C", "2d", "1/3", "2/3", 0.8931], ["N", "1b", 0, 0, 0.5], ["N", "2d", "1/3", "2/3", 0.6018]], "relaxed_in": "r²SCAN", "before_relaxation": {"source": "a calculated one from the Open Quantum Materials Database", "space_group": "P-3m1", "cell": {"a": 3.079, "c": 23.899}, "sites": [["Ti", "2c", 0, 0, 0.1499], ["Ti", "2c", 0, 0, 0.3524], ["Ti", "2d", "1/3", "2/3", 0.0499], ["Ti", "2d", "1/3", "2/3", 0.4483], ["In", "2d", "1/3", "2/3", 0.2517], ["C", "1a", 0, 0, 0], ["C", "2d", "1/3", "2/3", 0.8941], ["N", "1b", 0, 0, 0.5], ["N", "2d", "1/3", "2/3", 0.6024]]}}, "values": {"formation_energy_eV_per_atom": -1.243, "energy_above_hull_meV_per_atom": 20, "cohesive_energy_eV_per_atom": 6.21, "band_gap_eV": 0.0, "states_at_fermi_level_per_eV_per_atom": 0.35, "unenhanced_sommerfeld_coefficient_mJ_per_K2_per_mol_of_atoms": 0.81, "density_g_per_cm3": 5.88, "volume_Å3_per_atom": 12.2, "magnetic_order": "none", "dimensions_of_bonding": 3, "is_polar": false, "nearest_neighbours_Å": {"Ti–C": 2.05, "Ti–N": 2.07, "Ti–In": 2.98}, "neighbours": {"Ti1": "3 C at 2.05 Å, 9 Ti (3 at 2.98 and 6 at 3.07 Å) and 3 In at 3.02 Å", "Ti2": "3 N at 2.07 Å, 9 Ti (3 at 2.88 and 6 at 3.07 Å) and 3 In at 2.98 Å", "Ti3": "6 C (3 at 2.14 and 3 at 2.23 Å) and 12 Ti (3 at 2.97, 3 at 2.98 and 6 at 3.07 Å) [TiC₆ octahedron]", "Ti4": "6 N (3 at 2.14 and 3 at 2.16 Å) and 12 Ti (3 at 2.88, 3 at 3.03 and 6 at 3.07 Å) [TiN₆ octahedron]", "In": "6 Ti (3 at 2.98 and 3 at 3.02 Å) and 6 In at 3.07 Å [anticuboctahedron]", "C1 and C2": "6 Ti at 2.05 to 2.23 Å", "N1": "6 Ti at 2.16 Å", "N2": "6 Ti (3 at 2.07 and 3 at 2.14 Å)"}, "lowest_mixture_of_other_formulas": [{"formula": "Ti6CN5", "space_group": "C2/m", "share_of_atoms": 0.45, "formation_energy_eV_per_atom": -1.805, "structure_is_from": "Alexandria"}, {"formula": "Ti2InC", "space_group": "P6_3/mmc", "share_of_atoms": 0.4, "formation_energy_eV_per_atom": -0.794, "structure_is_from": "the Materials Project"}, {"formula": "Ti3InC2", "space_group": "P6_3/mmc", "share_of_atoms": 0.15, "formation_energy_eV_per_atom": -0.887, "structure_is_by_analogy": true}], "energy_above_that_mixture_meV_per_atom": 20}, "notes_on_the_results": {"notes": ["Through its 0 to 6 C and 0 to 6 N, each Ti shares edges with 3 to 12 Ti, and corners with 6 to 9 Ti (Ti–C/N–Ti 96 to 180°). That count leaves out In.", "The formation energy is relative to ω-Ti (lower in r²SCAN than its usual form), tetragonal In, graphite and N₂ molecules.", "No lower state came from starting with parallel spins."]}, "run_times": {"relaxation_and_ground_state": ["The learned potential PET-MAD, first guess at the structure, which DFT may not use (16 atoms): 9 s on 4 vCPUs (AMD EPYC).", "r²SCAN single point, 2 runs (16 atoms): 12 s (225 k-points, light settings) and 16 s (64 k-points, spin-polarised) on 4 vCPUs (AMD EPYC).", "r²SCAN single point, 3 runs (16 atoms): from 8 s (225 k-points, spin-polarised, light settings) to 10 s (576 k-points) on 16 vCPUs (AMD EPYC), summing to 27 s.", "r²SCAN relaxation (16 atoms, 288 k-points, 5 steps): 15 s on 16 vCPUs (AMD EPYC).", "r²SCAN single point with band energies (16 atoms, 338 k-points, bands at 159 k-points): 13 s on 16 vCPUs (AMD EPYC).", "Together these used 17 vCPU-minutes."]}}